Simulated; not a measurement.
{"material": "amorphous Al₀.₇Ta₀.₃O₁.₈ on GaN", "family": "amorphous insulators on GaN and silicon carbide", "design": {"channel": "GaN", "host": "Al", "guest": "Ta", "share": 0.3, "nitrogen": 0}, "what": "one periodic stack of amorphous Al₀.₇Ta₀.₃O₁.₈ and GaN(0001), with two interfaces", "formula": "Al28Ga120Ta12H18N120O81", "method": "Quenched from the melt with the learned potential PET-MAD, and partly relaxed in r²SCAN with the channel's inner planes held. The barriers use this stack's line-up, HSE06 edges for the channel, and dielectric-dependent PBE0 edges for the vibrating glass. The channel is two mirrored halves, whose backs are capped with hydrogen and face each other across a gap.", "check_against_measurements": {"summary": "Barriers for holes were compared with 18 photoemission values from three groups, mostly of simple oxides on GaN. A change of insulator within one group's values was 0.63 eV off, against 1.03 eV for predicting no change, but among the metal oxides alone it was hardly better than predicting no change. Barriers for electrons failed the same check (1.6 eV off, no better than no change), and oxynitrides, the interface's own dipole and the other properties are unchecked.", "properties": {"barrier for holes": {"bar": "missed, with an error in a change of 0.63 eV, where 0.5 was allowed and predicting no change gives 1.03", "least_change_taken_as_resolved": "0.65 eV"}}, "failed": {"barrier for electrons": "an error in a change of 1.63 eV, against a bar of 0.50 and 1.60 for predicting no change"}}, "known_limit": "Against 12 measured cases on GaN and SiC, ten of this method's conduction edges were within about 0.8 eV, as often high as low. MgO's was about 3 eV too low, and that of an oxide of Al and Ti 1.5 eV too high. So a change in the barrier for electrons between insulators was no better than predicting none.", "caveats": ["By our own rule, a cell is partly crystallised if its cations' strongest Bragg peak is over half a perfect crystal's. Glassy ones have 0.15 to 0.4 of it, and some lie between.", "The hybrid's gaps of these glasses can miss those of real films by about 2 eV either way. Silica's is 9.9 eV against a measured 8.9 (Afanas'ev and Stesmans, 2000), and MgO's barriers on GaN are 2.3 eV for holes and 0.1 for electrons, against a measured 1.2 and 2.8 (Supardan and colleagues, 2019)."], "against_photoemission": "This very pair wasn't compared. In the check's Al₂O₃ on GaN, the insulator's conduction edge over the channel's valence edge is 0.13 eV above the median of 3 series of measurements (whose values span 0.8 eV), and the barrier for holes is within 0.1 eV of the median of 2 series of measurements (whose values span 0.8 eV). This design may miss by another amount.", "quench_ps": 13.8, "partly_crystallised": false, "strongest_bragg_peak_of_the_cations": 0.197, "barriers_ev": {"electrons": 2.247, "holes": 1.242}, "r2scan_gap_at_one_k_point_ev": 2.425, "largest_force_left_ev_angstrom": 0.162, "structure_from_learned_potential": {"lattice_angstrom": [[9.567, 5.524, 0.0], [-9.567, 5.524, 0.0], [0.0, 0.0, 46.077]], "sites_fractional": [["Ga", 0.9981, 0.4997, 0.6072], ["Ga", 0.1684, 0.8322, 0.6084], ["Ga", 0.9986, 0.9977, 0.6087], ["Ga", 0.1652, 0.3307, 0.6104], ["Ga", 0.3293, 0.6604, 0.6081], ["Ga", 0.3272, 0.1591, 0.6077], ["Ga", 0.4979, 0.4973, 0.6067], ["Ga", 0.6661, 0.8315, 0.6097], ["Ga", 0.5003, 0.0076, 0.6092], ["Ga", 0.661, 0.3238, 0.6109], ["Ga", 0.8302, 0.6671, 0.6075], ["Ga", 0.8348, 0.1652, 0.6078], ["N", 0.1665, 0.6653, 0.5946], ["N", 0.3306, 0.9959, 0.5934], ["N", 0.1612, 0.166, 0.5944], ["N", 0.3291, 0.4959, 0.5942], ["N", 0.4984, 0.8342, 0.5972], ["N", 0.4969, 0.3273, 0.5959], ["N", 0.6643, 0.6658, 0.5944], ["N", 0.8304, 0.9948, 0.5947], ["N", 0.6716, 0.1682, 0.5941], ["N", 0.8282, 0.4978, 0.5952], ["N", 0.0003, 0.8311, 0.5951], ["N", 0.0023, 0.335, 0.5952], ["Ga", 0.1668, 0.6669, 0.5523], ["Ga", 0.333, 0.9992, 0.552], ["Ga", 0.1657, 0.167, 0.5525], ["Ga", 0.3318, 0.4988, 0.5522], ["Ga", 0.5003, 0.8341, 0.5534], ["Ga", 0.5001, 0.3319, 0.5529], ["Ga", 0.6666, 0.6671, 0.5522], ["Ga", 0.833, 0.9991, 0.5526], ["Ga", 0.6676, 0.1674, 0.5524], ["Ga", 0.8321, 0.4993, 0.5528], ["Ga", 0.0006, 0.8335, 0.5526], ["Ga", 0.0009, 0.3335, 0.5527], ["N", 0.0, 0.5, 0.5387], ["N", 0.1667, 0.8333, 0.5387], ["N", 0.0, 0.0, 0.5387], ["N", 0.1667, 0.3333, 0.5387], ["N", 0.3333, 0.6667, 0.5387], ["N", 0.3333, 0.1667, 0.5387], ["N", 0.5, 0.5, 0.5387], ["N", 0.6667, 0.8333, 0.5387], ["N", 0.5, 0.0, 0.5387], ["N", 0.6667, 0.3333, 0.5387], ["N", 0.8333, 0.6667, 0.5387], ["N", 0.8333, 0.1667, 0.5387], ["Ga", 0.0, 0.5, 0.4962], ["Ga", 0.1667, 0.8333, 0.4962], ["Ga", 0.0, 0.0, 0.4962], ["Ga", 0.1667, 0.3333, 0.4962], ["Ga", 0.3333, 0.6667, 0.4962], ["Ga", 0.3333, 0.1667, 0.4962], ["Ga", 0.5, 0.5, 0.4962], ["Ga", 0.6667, 0.8333, 0.4962], ["Ga", 0.5, 0.0, 0.4962], ["Ga", 0.6667, 0.3333, 0.4962], ["Ga", 0.8333, 0.6667, 0.4962], ["Ga", 0.8333, 0.1667, 0.4962], ["N", 0.1667, 0.6667, 0.4823], ["N", 0.3333, 1.0, 0.4823], ["N", 0.1667, 0.1667, 0.4823], ["N", 0.3333, 0.5, 0.4823], ["N", 0.5, 0.8333, 0.4823], ["N", 0.5, 0.3333, 0.4823], ["N", 0.6667, 0.6667, 0.4823], ["N", 0.8333, 1.0, 0.4823], ["N", 0.6667, 0.1667, 0.4823], ["N", 0.8333, 0.5, 0.4823], ["N", 0.0, 0.8333, 0.4823], ["N", 1.0, 0.3333, 0.4823], ["Ga", 0.1667, 0.6667, 0.4398], ["Ga", 0.3333, 1.0, 0.4398], ["Ga", 0.1667, 0.1667, 0.4398], ["Ga", 0.3333, 0.5, 0.4398], ["Ga", 0.5, 0.8333, 0.4398], ["Ga", 0.5, 0.3333, 0.4398], ["Ga", 0.6667, 0.6667, 0.4398], ["Ga", 0.8333, 1.0, 0.4398], ["Ga", 0.6667, 0.1667, 0.4398], ["Ga", 0.8333, 0.5, 0.4398], ["Ga", 0.0, 0.8333, 0.4398], ["Ga", 1.0, 0.3333, 0.4398], ["N", 0.0, 0.5, 0.4259], ["N", 0.1667, 0.8333, 0.4259], ["N", 0.0, 0.0, 0.4259], ["N", 0.1667, 0.3333, 0.4259], ["N", 0.3333, 0.6667, 0.4259], ["N", 0.3333, 0.1667, 0.4259], ["N", 0.5, 0.5, 0.4259], ["N", 0.6667, 0.8333, 0.4259], ["N", 0.5, 0.0, 0.4259], ["N", 0.6667, 0.3333, 0.4259], ["N", 0.8333, 0.6667, 0.4259], ["N", 0.8333, 0.1667, 0.4259], ["Ga", 0.0, 0.5, 0.3835], ["Ga", 0.1667, 0.8333, 0.3835], ["Ga", 0.0, 0.0, 0.3835], ["Ga", 0.1667, 0.3333, 0.3835], ["Ga", 0.3333, 0.6667, 0.3835], ["Ga", 0.3333, 0.1667, 0.3835], ["Ga", 0.5, 0.5, 0.3835], ["Ga", 0.6667, 0.8333, 0.3835], ["Ga", 0.5, 0.0, 0.3835], ["Ga", 0.6667, 0.3333, 0.3835], ["Ga", 0.8333, 0.6667, 0.3835], ["Ga", 0.8333, 0.1667, 0.3835], ["N", 0.1667, 0.6667, 0.3696], ["N", 0.3333, 1.0, 0.3696], ["N", 0.1667, 0.1667, 0.3696], ["N", 0.3333, 0.5, 0.3696], ["N", 0.5, 0.8333, 0.3696], ["N", 0.5, 0.3333, 0.3696], ["N", 0.6667, 0.6667, 0.3696], ["N", 0.8333, 1.0, 0.3696], ["N", 0.6667, 0.1667, 0.3696], ["N", 0.8333, 0.5, 0.3696], ["N", 0.0, 0.8333, 0.3696], ["N", 1.0, 0.3333, 0.3696], ["H", 0.3333, 1.0, 0.3474], ["H", 0.1667, 0.1667, 0.3474], ["H", 0.3333, 0.5, 0.3474], ["H", 0.5, 0.8333, 0.3474], ["H", 0.6667, 0.6667, 0.3474], ["H", 0.6667, 0.1667, 0.3474], ["H", 0.8333, 0.5, 0.3474], ["H", 0.0, 0.8333, 0.3474], ["H", 1.0, 0.3333, 0.3474], ["Ga", 0.9975, 0.5011, 0.9981], ["Ga", 0.1731, 0.8361, 0.0001], ["Ga", 0.995, 0.0038, 0.9992], ["Ga", 0.1759, 0.3385, 0.999], ["Ga", 0.3351, 0.663, 0.0005], ["Ga", 0.3303, 0.1623, 0.9997], ["Ga", 0.5088, 0.5061, 0.0013], ["Ga", 0.669, 0.8318, 0.0023], ["Ga", 0.501, 0.0031, 0.0001], ["Ga", 0.67, 0.3339, 0.9999], ["Ga", 0.8383, 0.6668, 0.0009], ["Ga", 0.8302, 0.1649, 0.0005], ["N", 0.1671, 0.6648, 0.0136], ["N", 0.3354, 0.0014, 0.0149], ["N", 0.1661, 0.1678, 0.0135], ["N", 0.3383, 0.5007, 0.0149], ["N", 0.4994, 0.8336, 0.0129], ["N", 0.4995, 0.3316, 0.0123], ["N", 0.6737, 0.6684, 0.016], ["N", 0.8327, 0.0014, 0.0155], ["N", 0.6661, 0.1674, 0.015], ["N", 0.8353, 0.4994, 0.0147], ["N", 0.0052, 0.8392, 0.0123], ["N", 0.0034, 0.3349, 0.0112], ["Ga", 0.1663, 0.666, 0.0559], ["Ga", 0.3337, 0.0002, 0.0566], ["Ga", 0.1665, 0.1668, 0.0559], ["Ga", 0.3338, 0.4998, 0.0567], ["Ga", 0.4997, 0.8336, 0.056], ["Ga", 0.5, 0.3327, 0.0557], ["Ga", 0.6677, 0.6667, 0.0573], ["Ga", 0.8338, 0.0005, 0.0569], ["Ga", 0.6666, 0.1668, 0.0566], ["Ga", 0.8338, 0.4997, 0.0565], ["Ga", 0.0008, 0.8346, 0.0556], ["Ga", 0.0007, 0.3339, 0.0552], ["N", 0.0, 0.5, 0.0703], ["N", 0.1667, 0.8333, 0.0703], ["N", 0.0, 0.0, 0.0703], ["N", 0.1667, 0.3333, 0.0703], ["N", 0.3333, 0.6667, 0.0703], ["N", 0.3333, 0.1667, 0.0703], ["N", 0.5, 0.5, 0.0703], ["N", 0.6667, 0.8333, 0.0703], ["N", 0.5, 0.0, 0.0703], ["N", 0.6667, 0.3333, 0.0703], ["N", 0.8333, 0.6667, 0.0703], ["N", 0.8333, 0.1667, 0.0703], ["Ga", 0.0, 0.5, 0.1127], ["Ga", 0.1667, 0.8333, 0.1127], ["Ga", 0.0, 0.0, 0.1127], ["Ga", 0.1667, 0.3333, 0.1127], ["Ga", 0.3333, 0.6667, 0.1127], ["Ga", 0.3333, 0.1667, 0.1127], ["Ga", 0.5, 0.5, 0.1127], ["Ga", 0.6667, 0.8333, 0.1127], ["Ga", 0.5, 0.0, 0.1127], ["Ga", 0.6667, 0.3333, 0.1127], ["Ga", 0.8333, 0.6667, 0.1127], ["Ga", 0.8333, 0.1667, 0.1127], ["N", 0.1667, 0.6667, 0.1266], ["N", 0.3333, 1.0, 0.1266], ["N", 0.1667, 0.1667, 0.1266], ["N", 0.3333, 0.5, 0.1266], ["N", 0.5, 0.8333, 0.1266], ["N", 0.5, 0.3333, 0.1266], ["N", 0.6667, 0.6667, 0.1266], ["N", 0.8333, 1.0, 0.1266], ["N", 0.6667, 0.1667, 0.1266], ["N", 0.8333, 0.5, 0.1266], ["N", 0.0, 0.8333, 0.1266], ["N", 1.0, 0.3333, 0.1266], ["Ga", 0.1667, 0.6667, 0.1691], ["Ga", 0.3333, 1.0, 0.1691], ["Ga", 0.1667, 0.1667, 0.1691], ["Ga", 0.3333, 0.5, 0.1691], ["Ga", 0.5, 0.8333, 0.1691], ["Ga", 0.5, 0.3333, 0.1691], ["Ga", 0.6667, 0.6667, 0.1691], ["Ga", 0.8333, 1.0, 0.1691], ["Ga", 0.6667, 0.1667, 0.1691], ["Ga", 0.8333, 0.5, 0.1691], ["Ga", 0.0, 0.8333, 0.1691], ["Ga", 1.0, 0.3333, 0.1691], ["N", 0.0, 0.5, 0.183], ["N", 0.1667, 0.8333, 0.183], ["N", 0.0, 0.0, 0.183], ["N", 0.1667, 0.3333, 0.183], ["N", 0.3333, 0.6667, 0.183], ["N", 0.3333, 0.1667, 0.183], ["N", 0.5, 0.5, 0.183], ["N", 0.6667, 0.8333, 0.183], ["N", 0.5, 0.0, 0.183], ["N", 0.6667, 0.3333, 0.183], ["N", 0.8333, 0.6667, 0.183], ["N", 0.8333, 0.1667, 0.183], ["Ga", 0.0, 0.5, 0.2255], ["Ga", 0.1667, 0.8333, 0.2255], ["Ga", 0.0, 0.0, 0.2255], ["Ga", 0.1667, 0.3333, 0.2255], ["Ga", 0.3333, 0.6667, 0.2255], ["Ga", 0.3333, 0.1667, 0.2255], ["Ga", 0.5, 0.5, 0.2255], ["Ga", 0.6667, 0.8333, 0.2255], ["Ga", 0.5, 0.0, 0.2255], ["Ga", 0.6667, 0.3333, 0.2255], ["Ga", 0.8333, 0.6667, 0.2255], ["Ga", 0.8333, 0.1667, 0.2255], ["N", 0.1667, 0.6667, 0.2394], ["N", 0.3333, 1.0, 0.2394], ["N", 0.1667, 0.1667, 0.2394], ["N", 0.3333, 0.5, 0.2394], ["N", 0.5, 0.8333, 0.2394], ["N", 0.5, 0.3333, 0.2394], ["N", 0.6667, 0.6667, 0.2394], ["N", 0.8333, 1.0, 0.2394], ["N", 0.6667, 0.1667, 0.2394], ["N", 0.8333, 0.5, 0.2394], ["N", 0.0, 0.8333, 0.2394], ["N", 1.0, 0.3333, 0.2394], ["H", 0.3333, 1.0, 0.2615], ["H", 0.1667, 0.1667, 0.2615], ["H", 0.3333, 0.5, 0.2615], ["H", 0.5, 0.8333, 0.2615], ["H", 0.6667, 0.6667, 0.2615], ["H", 0.6667, 0.1667, 0.2615], ["H", 0.8333, 0.5, 0.2615], ["H", 0.0, 0.8333, 0.2615], ["H", 1.0, 0.3333, 0.2615], ["Al", 0.7007, 0.6798, 0.9432], ["Ta", 0.3692, 0.1087, 0.7757], ["O", 0.695, 0.6636, 0.8661], ["O", 0.4031, 0.3235, 0.6888], ["Al", 0.8216, 0.8282, 0.8807], ["Ta", 0.9696, 0.1419, 0.6759], ["O", 0.9543, 0.5742, 0.9014], ["O", 0.2771, 0.079, 0.8604], ["O", 0.5272, 0.5535, 0.9627], ["Al", 0.8966, 0.7654, 0.7245], ["O", 0.9666, 0.2614, 0.7026], ["Al", 0.8161, 0.4962, 0.9371], ["O", 0.4678, 0.8714, 0.8448], ["O", 0.6147, 0.4804, 0.8158], ["O", 0.2225, 0.707, 0.9118], ["O", 0.8615, 0.5083, 0.7048], ["O", 0.1956, 0.9458, 0.7682], ["O", 0.4908, 0.0358, 0.9605], ["Ta", 0.2914, 0.7696, 0.8183], ["O", 0.4008, 0.7328, 0.7931], ["Al", 0.5148, 0.0486, 0.8275], ["O", 0.044, 0.1797, 0.754], ["O", 0.4725, 0.1231, 0.9134], ["O", 0.6713, 0.0512, 0.8183], ["O", 0.4719, 0.5028, 0.6454], ["O", 0.6968, 0.3711, 0.65], ["O", 0.2997, 0.1873, 0.8027], ["O", 0.4285, 0.8618, 0.677], ["O", 0.9236, 0.2803, 0.8667], ["Al", 0.28, 0.2396, 0.7175], ["O", 0.6186, 0.1192, 0.7038], ["O", 0.5649, 0.1716, 0.8553], ["O", 0.7366, 0.7112, 0.706], ["O", 0.7874, 0.1659, 0.7603], ["Al", 0.1791, 0.6628, 0.9478], ["O", 0.7021, 0.3356, 0.9607], ["O", 0.0032, 0.5366, 0.9579], ["O", 0.8678, 0.7158, 0.8089], ["O", 0.3707, 0.2134, 0.7446], ["Ta", 0.6551, 0.1571, 0.9339], ["O", 0.5617, 0.6361, 0.7579], ["O", 0.6952, 0.5443, 0.9185], ["Al", 0.0736, 0.3323, 0.7335], ["O", 0.1321, 0.1151, 0.6964], ["O", 0.9834, 0.0508, 0.9599], ["Al", 0.5687, 0.7523, 0.7829], ["O", 0.7767, 0.3282, 0.9132], ["O", 0.276, 0.1095, 0.9606], ["O", 0.9295, 0.1554, 0.8106], ["O", 0.9672, 0.6814, 0.747], ["Ta", 0.1632, 0.981, 0.6733], ["Al", 0.4445, 0.1838, 0.8786], ["Al", 0.5725, 0.5155, 0.8907], ["O", 0.1998, 0.9301, 0.9092], ["O", 0.7914, 0.8383, 0.9174], ["Al", 0.4808, 0.0426, 0.6788], ["O", 0.5131, 0.0935, 0.6432], ["O", 0.1483, 0.6626, 0.7008], ["O", 0.1775, 0.8266, 0.6493], ["O", 0.623, 0.7502, 0.8194], ["Ta", 0.63, 0.0384, 0.7378], ["O", 0.3199, 0.0166, 0.694], ["O", 0.8385, 0.9754, 0.6918], ["Al", 0.1579, 0.1646, 0.9461], ["O", 0.9767, 0.9693, 0.6488], ["O", 0.6592, 0.8089, 0.6507], ["Ta", 0.66, 0.352, 0.8297], ["O", 0.4609, 0.6259, 0.6945], ["O", 0.1722, 0.3232, 0.6522], ["O", 0.9287, 0.8795, 0.7543], ["O", 0.1213, 0.7114, 0.7976], ["O", 0.8227, 0.6734, 0.6495], ["O", 0.7305, 0.9202, 0.7762], ["Al", 0.823, 0.8244, 0.6719], ["Al", 0.8758, 0.3944, 0.8812], ["O", 0.781, 0.123, 0.9622], ["Ta", 0.3435, 0.4387, 0.6753], ["Al", 0.0211, 0.5717, 0.7265], ["Al", 0.4952, 0.7535, 0.6674], ["O", 0.8029, 0.3499, 0.8079], ["O", 0.792, 0.4508, 0.8579], ["Al", 0.3261, 0.9999, 0.9398], ["O", 0.1528, 0.1548, 0.91], ["O", 0.0503, 0.4613, 0.7473], ["Al", 0.1813, 0.1006, 0.8296], ["O", 0.9985, 0.5271, 0.6472], ["O", 0.8689, 0.164, 0.6462], ["Ta", 0.9281, 0.0312, 0.7777], ["O", 0.9947, 0.8522, 0.8773], ["O", 0.9884, 0.8297, 0.6919], ["O", 0.2219, 0.8317, 0.9615], ["O", 0.3031, 0.6157, 0.9602], ["Al", 0.372, 0.5097, 0.943], ["O", 0.2379, 0.3764, 0.7164], ["O", 0.175, 0.7179, 0.854], ["Al", 0.587, 0.6986, 0.7234], ["Al", 0.1332, 0.0331, 0.8853], ["Ta", 0.0191, 0.7961, 0.7828], ["Al", 0.7972, 0.9792, 0.9413], ["Al", 0.6401, 0.8984, 0.8385], ["O", 0.827, 0.646, 0.9615], ["Al", 0.7992, 0.1987, 0.7979], ["O", 0.0756, 0.1177, 0.8554], ["O", 0.6966, 0.8277, 0.9636], ["O", 0.3419, 0.954, 0.8121], ["Ta", 0.8478, 0.5236, 0.6657], ["O", 0.0364, 0.9813, 0.804], ["O", 0.3215, 0.6453, 0.6492], ["Al", 0.9326, 0.1432, 0.851], ["O", 0.2562, 0.1066, 0.6439], ["O", 0.5389, 0.1885, 0.8015], ["O", 0.6998, 0.0354, 0.9158], ["O", 0.4452, 0.5387, 0.9089], ["Al", 0.7068, 0.6524, 0.8273], ["O", 0.2317, 0.3421, 0.9592], ["O", 0.7946, 0.9567, 0.8598], ["O", 0.4776, 0.019, 0.7574], ["Al", 0.2432, 0.7343, 0.6707], ["O", 0.5906, 0.8608, 0.7263], ["O", 0.5096, 0.3596, 0.8718], ["Ta", 0.108, 0.746, 0.889]]}, "structure_after_r2scan": {"lattice_angstrom": [[9.567, 5.524, 0.0], [-9.567, 5.524, 0.0], [0.0, 0.0, 46.077]], "sites_fractional": [["Ga", 0.999, 0.5004, 0.6073], ["Ga", 0.1693, 0.833, 0.6085], ["Ga", 0.9994, 0.9987, 0.6088], ["Ga", 0.1661, 0.332, 0.6106], ["Ga", 0.3305, 0.662, 0.6082], ["Ga", 0.3278, 0.1601, 0.6077], ["Ga", 0.4985, 0.4978, 0.6068], ["Ga", 0.6663, 0.832, 0.6099], ["Ga", 0.5016, 0.0093, 0.6096], ["Ga", 0.663, 0.3264, 0.6108], ["Ga", 0.8313, 0.6683, 0.6077], ["Ga", 0.8356, 0.1658, 0.608], ["N", 0.1674, 0.6663, 0.5946], ["N", 0.3318, 0.9971, 0.5936], ["N", 0.162, 0.1671, 0.5945], ["N", 0.3299, 0.497, 0.5944], ["N", 0.4994, 0.8354, 0.5971], ["N", 0.4979, 0.3283, 0.5959], ["N", 0.6649, 0.6666, 0.5946], ["N", 0.831, 0.9954, 0.5949], ["N", 0.6727, 0.1699, 0.5944], ["N", 0.8297, 0.4995, 0.5951], ["N", 0.0014, 0.8323, 0.5952], ["N", 0.0031, 0.3357, 0.5953], ["Ga", 0.1669, 0.667, 0.5524], ["Ga", 0.3332, 0.9994, 0.5522], ["Ga", 0.1657, 0.1672, 0.5526], ["Ga", 0.3317, 0.4989, 0.5524], ["Ga", 0.5004, 0.8344, 0.5535], ["Ga", 0.5002, 0.3321, 0.553], ["Ga", 0.6668, 0.6673, 0.5523], ["Ga", 0.8329, 0.9992, 0.5527], ["Ga", 0.6678, 0.1676, 0.5526], ["Ga", 0.8323, 0.4996, 0.5528], ["Ga", 0.0007, 0.8336, 0.5527], ["Ga", 0.0011, 0.3336, 0.5528], ["N", 0.0, 0.5, 0.5387], ["N", 0.1667, 0.8333, 0.5387], ["N", 0.0, 0.0, 0.5387], ["N", 0.1667, 0.3333, 0.5387], ["N", 0.3333, 0.6667, 0.5387], ["N", 0.3333, 0.1667, 0.5387], ["N", 0.5, 0.5, 0.5387], ["N", 0.6667, 0.8333, 0.5387], ["N", 0.5, 0.0, 0.5387], ["N", 0.6667, 0.3333, 0.5387], ["N", 0.8333, 0.6667, 0.5387], ["N", 0.8333, 0.1667, 0.5387], ["Ga", 0.0, 0.5, 0.4962], ["Ga", 0.1667, 0.8333, 0.4962], ["Ga", 0.0, 0.0, 0.4962], ["Ga", 0.1667, 0.3333, 0.4962], ["Ga", 0.3333, 0.6667, 0.4962], ["Ga", 0.3333, 0.1667, 0.4962], ["Ga", 0.5, 0.5, 0.4962], ["Ga", 0.6667, 0.8333, 0.4962], ["Ga", 0.5, 0.0, 0.4962], ["Ga", 0.6667, 0.3333, 0.4962], ["Ga", 0.8333, 0.6667, 0.4962], ["Ga", 0.8333, 0.1667, 0.4962], ["N", 0.1667, 0.6667, 0.4823], ["N", 0.3333, 1.0, 0.4823], ["N", 0.1667, 0.1667, 0.4823], ["N", 0.3333, 0.5, 0.4823], ["N", 0.5, 0.8333, 0.4823], ["N", 0.5, 0.3333, 0.4823], ["N", 0.6667, 0.6667, 0.4823], ["N", 0.8333, 1.0, 0.4823], ["N", 0.6667, 0.1667, 0.4823], ["N", 0.8333, 0.5, 0.4823], ["N", 0.0, 0.8333, 0.4823], ["N", 1.0, 0.3333, 0.4823], ["Ga", 0.1667, 0.6667, 0.4398], ["Ga", 0.3333, 1.0, 0.4398], ["Ga", 0.1667, 0.1667, 0.4398], ["Ga", 0.3333, 0.5, 0.4398], ["Ga", 0.5, 0.8333, 0.4398], ["Ga", 0.5, 0.3333, 0.4398], ["Ga", 0.6667, 0.6667, 0.4398], ["Ga", 0.8333, 1.0, 0.4398], ["Ga", 0.6667, 0.1667, 0.4398], ["Ga", 0.8333, 0.5, 0.4398], ["Ga", 0.0, 0.8333, 0.4398], ["Ga", 1.0, 0.3333, 0.4398], ["N", 0.0, 0.5, 0.4259], ["N", 0.1667, 0.8333, 0.4259], ["N", 0.0, 0.0, 0.4259], ["N", 0.1667, 0.3333, 0.4259], ["N", 0.3333, 0.6667, 0.4259], ["N", 0.3333, 0.1667, 0.4259], ["N", 0.5, 0.5, 0.4259], ["N", 0.6667, 0.8333, 0.4259], ["N", 0.5, 0.0, 0.4259], ["N", 0.6667, 0.3333, 0.4259], ["N", 0.8333, 0.6667, 0.4259], ["N", 0.8333, 0.1667, 0.4259], ["Ga", 0.0, 0.5, 0.3835], ["Ga", 0.1667, 0.8333, 0.3835], ["Ga", 0.0, 0.0, 0.3835], ["Ga", 0.1667, 0.3333, 0.3835], ["Ga", 0.3333, 0.6667, 0.3835], ["Ga", 0.3333, 0.1667, 0.3835], ["Ga", 0.5, 0.5, 0.3835], ["Ga", 0.6667, 0.8333, 0.3835], ["Ga", 0.5, 0.0, 0.3835], ["Ga", 0.6667, 0.3333, 0.3835], ["Ga", 0.8333, 0.6667, 0.3835], ["Ga", 0.8333, 0.1667, 0.3835], ["N", 0.1667, 0.6667, 0.3696], ["N", 0.3333, 1.0, 0.3696], ["N", 0.1667, 0.1667, 0.3696], ["N", 0.3333, 0.5, 0.3696], ["N", 0.5, 0.8333, 0.3696], ["N", 0.5, 0.3333, 0.3696], ["N", 0.6667, 0.6667, 0.3696], ["N", 0.8333, 1.0, 0.3696], ["N", 0.6667, 0.1667, 0.3696], ["N", 0.8333, 0.5, 0.3696], ["N", 0.0, 0.8333, 0.3696], ["N", 1.0, 0.3333, 0.3696], ["H", 0.3333, 1.0, 0.3474], ["H", 0.1667, 0.1667, 0.3474], ["H", 0.3333, 0.5, 0.3474], ["H", 0.5, 0.8333, 0.3474], ["H", 0.6667, 0.6667, 0.3474], ["H", 0.6667, 0.1667, 0.3474], ["H", 0.8333, 0.5, 0.3474], ["H", 0.0, 0.8333, 0.3474], ["H", 1.0, 0.3333, 0.3474], ["Ga", 0.9968, 0.5008, 0.9982], ["Ga", 0.1725, 0.8358, 0.0002], ["Ga", 0.9942, 0.0032, 0.9993], ["Ga", 0.1747, 0.3379, 0.9992], ["Ga", 0.3342, 0.6626, 0.0006], ["Ga", 0.3294, 0.1618, 0.9998], ["Ga", 0.5075, 0.5055, 0.0012], ["Ga", 0.6681, 0.8314, 0.0024], ["Ga", 0.5002, 0.003, 0.0003], ["Ga", 0.6695, 0.3335, 0.0], ["Ga", 0.8369, 0.6658, 0.0008], ["Ga", 0.8294, 0.1643, 0.0006], ["N", 0.1668, 0.6647, 0.0136], ["N", 0.3347, 0.0012, 0.0149], ["N", 0.1654, 0.1674, 0.0135], ["N", 0.3374, 0.5003, 0.0148], ["N", 0.4987, 0.8334, 0.0129], ["N", 0.4988, 0.3314, 0.0123], ["N", 0.6726, 0.6676, 0.016], ["N", 0.8322, 0.0011, 0.0155], ["N", 0.6656, 0.1671, 0.015], ["N", 0.8348, 0.4992, 0.0147], ["N", 0.0043, 0.8385, 0.0122], ["N", 0.0027, 0.3346, 0.0113], ["Ga", 0.1663, 0.666, 0.056], ["Ga", 0.3336, 0.0003, 0.0567], ["Ga", 0.1663, 0.1668, 0.0559], ["Ga", 0.3336, 0.4998, 0.0567], ["Ga", 0.4995, 0.8336, 0.056], ["Ga", 0.4999, 0.3328, 0.0556], ["Ga", 0.6677, 0.6666, 0.0572], ["Ga", 0.8337, 0.0005, 0.0569], ["Ga", 0.6664, 0.1668, 0.0566], ["Ga", 0.8337, 0.4998, 0.0565], ["Ga", 0.0006, 0.8345, 0.0556], ["Ga", 0.0006, 0.3339, 0.0552], ["N", 0.0, 0.5, 0.0703], ["N", 0.1667, 0.8333, 0.0703], ["N", 0.0, 0.0, 0.0703], ["N", 0.1667, 0.3333, 0.0703], ["N", 0.3333, 0.6667, 0.0703], ["N", 0.3333, 0.1667, 0.0703], ["N", 0.5, 0.5, 0.0703], ["N", 0.6667, 0.8333, 0.0703], ["N", 0.5, 0.0, 0.0703], ["N", 0.6667, 0.3333, 0.0703], ["N", 0.8333, 0.6667, 0.0703], ["N", 0.8333, 0.1667, 0.0703], ["Ga", 0.0, 0.5, 0.1127], ["Ga", 0.1667, 0.8333, 0.1127], ["Ga", 0.0, 0.0, 0.1127], ["Ga", 0.1667, 0.3333, 0.1127], ["Ga", 0.3333, 0.6667, 0.1127], ["Ga", 0.3333, 0.1667, 0.1127], ["Ga", 0.5, 0.5, 0.1127], ["Ga", 0.6667, 0.8333, 0.1127], ["Ga", 0.5, 0.0, 0.1127], ["Ga", 0.6667, 0.3333, 0.1127], ["Ga", 0.8333, 0.6667, 0.1127], ["Ga", 0.8333, 0.1667, 0.1127], ["N", 0.1667, 0.6667, 0.1266], ["N", 0.3333, 1.0, 0.1266], ["N", 0.1667, 0.1667, 0.1266], ["N", 0.3333, 0.5, 0.1266], ["N", 0.5, 0.8333, 0.1266], ["N", 0.5, 0.3333, 0.1266], ["N", 0.6667, 0.6667, 0.1266], ["N", 0.8333, 1.0, 0.1266], ["N", 0.6667, 0.1667, 0.1266], ["N", 0.8333, 0.5, 0.1266], ["N", 0.0, 0.8333, 0.1266], ["N", 1.0, 0.3333, 0.1266], ["Ga", 0.1667, 0.6667, 0.1691], ["Ga", 0.3333, 1.0, 0.1691], ["Ga", 0.1667, 0.1667, 0.1691], ["Ga", 0.3333, 0.5, 0.1691], ["Ga", 0.5, 0.8333, 0.1691], ["Ga", 0.5, 0.3333, 0.1691], ["Ga", 0.6667, 0.6667, 0.1691], ["Ga", 0.8333, 1.0, 0.1691], ["Ga", 0.6667, 0.1667, 0.1691], ["Ga", 0.8333, 0.5, 0.1691], ["Ga", 0.0, 0.8333, 0.1691], ["Ga", 1.0, 0.3333, 0.1691], ["N", 0.0, 0.5, 0.183], ["N", 0.1667, 0.8333, 0.183], ["N", 0.0, 0.0, 0.183], ["N", 0.1667, 0.3333, 0.183], ["N", 0.3333, 0.6667, 0.183], ["N", 0.3333, 0.1667, 0.183], ["N", 0.5, 0.5, 0.183], ["N", 0.6667, 0.8333, 0.183], ["N", 0.5, 0.0, 0.183], ["N", 0.6667, 0.3333, 0.183], ["N", 0.8333, 0.6667, 0.183], ["N", 0.8333, 0.1667, 0.183], ["Ga", 0.0, 0.5, 0.2255], ["Ga", 0.1667, 0.8333, 0.2255], ["Ga", 0.0, 0.0, 0.2255], ["Ga", 0.1667, 0.3333, 0.2255], ["Ga", 0.3333, 0.6667, 0.2255], ["Ga", 0.3333, 0.1667, 0.2255], ["Ga", 0.5, 0.5, 0.2255], ["Ga", 0.6667, 0.8333, 0.2255], ["Ga", 0.5, 0.0, 0.2255], ["Ga", 0.6667, 0.3333, 0.2255], ["Ga", 0.8333, 0.6667, 0.2255], ["Ga", 0.8333, 0.1667, 0.2255], ["N", 0.1667, 0.6667, 0.2394], ["N", 0.3333, 1.0, 0.2394], ["N", 0.1667, 0.1667, 0.2394], ["N", 0.3333, 0.5, 0.2394], ["N", 0.5, 0.8333, 0.2394], ["N", 0.5, 0.3333, 0.2394], ["N", 0.6667, 0.6667, 0.2394], ["N", 0.8333, 1.0, 0.2394], ["N", 0.6667, 0.1667, 0.2394], ["N", 0.8333, 0.5, 0.2394], ["N", 0.0, 0.8333, 0.2394], ["N", 1.0, 0.3333, 0.2394], ["H", 0.3333, 1.0, 0.2615], ["H", 0.1667, 0.1667, 0.2615], ["H", 0.3333, 0.5, 0.2615], ["H", 0.5, 0.8333, 0.2615], ["H", 0.6667, 0.6667, 0.2615], ["H", 0.6667, 0.1667, 0.2615], ["H", 0.8333, 0.5, 0.2615], ["H", 0.0, 0.8333, 0.2615], ["H", 1.0, 0.3333, 0.2615], ["Al", 0.6976, 0.6789, 0.9433], ["Ta", 0.3692, 0.1077, 0.7761], ["O", 0.6915, 0.6629, 0.8662], ["O", 0.406, 0.3256, 0.6893], ["Al", 0.8186, 0.8273, 0.8809], ["Ta", 0.9727, 0.1448, 0.6762], ["O", 0.9498, 0.5734, 0.9019], ["O", 0.2752, 0.079, 0.8605], ["O", 0.5248, 0.5529, 0.9626], ["Al", 0.8971, 0.7691, 0.7246], ["O", 0.969, 0.2636, 0.703], ["Al", 0.8123, 0.4956, 0.937], ["O", 0.4649, 0.8695, 0.8454], ["O", 0.6129, 0.4803, 0.8162], ["O", 0.2185, 0.7033, 0.9118], ["O", 0.8604, 0.506, 0.705], ["O", 0.1954, 0.9463, 0.7684], ["O", 0.4895, 0.0353, 0.9607], ["Ta", 0.2885, 0.7675, 0.8186], ["O", 0.3988, 0.7315, 0.7935], ["Al", 0.5117, 0.0459, 0.8283], ["O", 0.0461, 0.1828, 0.7544], ["O", 0.4696, 0.1231, 0.9137], ["O", 0.6689, 0.0499, 0.819], ["O", 0.4725, 0.5024, 0.6455], ["O", 0.6988, 0.3745, 0.65], ["O", 0.2982, 0.1858, 0.8029], ["O", 0.4266, 0.8615, 0.6783], ["O", 0.9235, 0.2799, 0.8673], ["Al", 0.2823, 0.2411, 0.7179], ["O", 0.6197, 0.1196, 0.7053], ["O", 0.5632, 0.17, 0.856], ["O", 0.7374, 0.7135, 0.706], ["O", 0.7929, 0.1668, 0.7612], ["Al", 0.1779, 0.6629, 0.948], ["O", 0.7011, 0.3357, 0.9608], ["O", 0.0029, 0.5367, 0.9582], ["O", 0.8661, 0.7156, 0.8091], ["O", 0.3718, 0.2135, 0.7449], ["Ta", 0.6536, 0.1561, 0.934], ["O", 0.5598, 0.6366, 0.758], ["O", 0.691, 0.543, 0.9186], ["Al", 0.0758, 0.3354, 0.7339], ["O", 0.1347, 0.1175, 0.6965], ["O", 0.9822, 0.0493, 0.9599], ["Al", 0.5657, 0.7517, 0.7831], ["O", 0.7741, 0.3269, 0.9133], ["O", 0.2756, 0.1111, 0.9606], ["O", 0.9266, 0.1535, 0.8112], ["O", 0.9667, 0.684, 0.7469], ["Ta", 0.166, 0.983, 0.6735], ["Al", 0.4425, 0.1829, 0.8789], ["Al", 0.5691, 0.5144, 0.8907], ["O", 0.1985, 0.9296, 0.9094], ["O", 0.7883, 0.8369, 0.9176], ["Al", 0.4834, 0.0429, 0.68], ["O", 0.5165, 0.09, 0.6441], ["O", 0.1455, 0.6638, 0.7007], ["O", 0.1793, 0.8284, 0.6494], ["O", 0.6256, 0.7533, 0.8192], ["Ta", 0.6328, 0.036, 0.7388], ["O", 0.3217, 0.0192, 0.6945], ["O", 0.8417, 0.9782, 0.6921], ["Al", 0.1562, 0.1643, 0.9462], ["O", 0.9789, 0.9715, 0.6489], ["O", 0.6597, 0.8108, 0.651], ["Ta", 0.6571, 0.3509, 0.8302], ["O", 0.4614, 0.6262, 0.6946], ["O", 0.1737, 0.3251, 0.6523], ["O", 0.9264, 0.8817, 0.7544], ["O", 0.1202, 0.713, 0.7976], ["O", 0.8252, 0.6763, 0.6494], ["O", 0.7239, 0.9213, 0.775], ["Al", 0.8251, 0.8269, 0.672], ["Al", 0.8746, 0.3939, 0.8815], ["O", 0.7809, 0.1232, 0.9622], ["Ta", 0.3456, 0.4397, 0.6757], ["Al", 0.02, 0.573, 0.7267], ["Al", 0.4969, 0.7573, 0.6683], ["O", 0.8005, 0.3493, 0.8084], ["O", 0.7901, 0.4496, 0.8583], ["Al", 0.3251, 0.0003, 0.94], ["O", 0.1507, 0.1538, 0.9101], ["O", 0.0521, 0.4646, 0.7474], ["Al", 0.1783, 0.0995, 0.8295], ["O", 0.9992, 0.5288, 0.6472], ["O", 0.8724, 0.1664, 0.6463], ["Ta", 0.9242, 0.0344, 0.7774], ["O", 0.9914, 0.8519, 0.8777], ["O", 0.9894, 0.8319, 0.692], ["O", 0.2209, 0.8322, 0.9614], ["O", 0.3029, 0.6167, 0.9603], ["Al", 0.3693, 0.5093, 0.943], ["O", 0.2396, 0.3775, 0.7167], ["O", 0.1718, 0.7183, 0.8544], ["Al", 0.5872, 0.6994, 0.7236], ["Al", 0.1314, 0.0318, 0.8855], ["Ta", 0.0173, 0.7977, 0.783], ["Al", 0.7958, 0.9786, 0.9415], ["Al", 0.6369, 0.897, 0.839], ["O", 0.824, 0.6445, 0.9614], ["Al", 0.7964, 0.1979, 0.7987], ["O", 0.073, 0.1161, 0.8554], ["O", 0.6954, 0.8271, 0.9637], ["O", 0.3401, 0.9525, 0.8123], ["Ta", 0.8495, 0.5258, 0.666], ["O", 0.0328, 0.9816, 0.8037], ["O", 0.324, 0.6498, 0.6493], ["Al", 0.9298, 0.1413, 0.8515], ["O", 0.259, 0.1082, 0.6441], ["O", 0.537, 0.1872, 0.8024], ["O", 0.6979, 0.0338, 0.9161], ["O", 0.441, 0.5366, 0.9088], ["Al", 0.7053, 0.6521, 0.8274], ["O", 0.2289, 0.3417, 0.9592], ["O", 0.792, 0.9559, 0.8603], ["O", 0.4811, 0.0182, 0.7585], ["Al", 0.2435, 0.7353, 0.671], ["O", 0.5897, 0.8604, 0.7248], ["O", 0.5074, 0.3584, 0.8719], ["Ta", 0.105, 0.7451, 0.8894]]}, "definitions": "The barrier for holes is the channel's valence edge less the insulator's, and that for electrons is the insulator's conduction edge less the channel's. By our own rule, the glass's valence edge passes over one filled level for every 20 anions, which in oxides usually puts it 0.2 to 0.7 eV under the highest, and with nitrogen can put it further. Its conduction edge passes over up to as many empty levels that are spread over fewer than ten atoms.", "run_times": ["r²SCAN and HSE06 on the channel's crystal (4 atoms): 11 s on 16 vCPUs (Intel Xeon).", "melt, quench and vibrations of the glass with PET-MAD, 6 runs (112 atoms): 2,034 to 2,178 s each on 4 vCPUs (AMD EPYC).", "r²SCAN relaxation of the glass in the DFT code, 6 runs (112 atoms): 104 to 454 s each on 16 vCPUs (AMD EPYC, Intel Xeon).", "levels of the glass in the DFT code, once with HSE06 and twice with dielectric-dependent PBE0, 6 runs (112 atoms): 170 to 621 s each on 16 vCPUs (AMD EPYC, Intel Xeon).", "melt and quench of the insulator on the channel with PET-MAD, 10 runs (289 atoms): 720 to 1,688 s each on 16 vCPUs (AMD EPYC, Intel Xeon).", "r²SCAN relaxation of the stack in the DFT code, 10 runs (379 atoms): 298 to 665 s each on 16 vCPUs (AMD EPYC, Intel Xeon)."]}